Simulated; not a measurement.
{"formula": "GeAs2Te4", "space_group": "Pnma", "property": "phonon spectrum", "method": {"name": "harmonic phonons by finite displacements in r²SCAN+rVV10", "program": "The DFT code for the forces and phonopy 4.13 for the interpolation, with our own scripts for the force constants and sums", "known_error": "In our tests of r²SCAN on insulators without moments, the highest optical frequency at Γ, without any longitudinal shift, was typically 1.3% from the measured one (91 crystals) and the entropy at 298 K 1.2% (62), with nine in ten within about 6 and 4%, but one soft polar mode was 30% too low."}, "notes": ["The force constants are from frozen waves at 8 distinct wavevectors, on a superlattice that is at least 8 Å across.", "The LO–TO splitting is from Born charges and ε∞ found by perturbation theory with r²SCAN.", "The optical frequencies at Γ are without the shift of the longitudinal modes.", "The sums over the modes are given whether or not the crystal survives to each temperature, and leave out anharmonicity and thermal expansion.", "An instability between the calculated wavevectors could be missed, as could a weak one to a uniform strain.", "The Debye temperature is that of a Debye spectrum with the same mean frequency, and can lie far from the usual one, which rests on the sound waves.", "The dispersion's lines are in the reciprocal axes of the conventional cell, and run from Γ up to the wave that doubles the primitive cell. A point with * is interpolated, which is least sure for the lowest branches, and can make a real mode imaginary. At ζ = 0 the longitudinal modes have their shift for that direction. On a superlattice under 10 Å across, a low mode with * can be off by half or more, as one was in our test of HfVGe.", "Wavevectors q are in the reciprocal axes of the conventional cell.", "The values leave out spin–orbit coupling.", "The remaining notes are on the crystal's structure and ground state.", "Without spin–orbit coupling, a narrow gap in r²SCAN+rVV10 of a compound of Sb, Te, Hg or Tl can be too wide as well as too narrow."], "caution": "Some of these results are doubtful; see the notes after them.", "structure": {"cell": {"a": 14.065, "b": 4.063, "c": 14.317}, "sites": [["Ge", "4c", 0.0985, 0.25, 0.0616], ["As", "4c", 0.3024, 0.25, 0.3261], ["As", "4c", 0.4027, 0.25, 0.9403], ["Te", "4c", 0.0323, 0.25, 0.8829], ["Te", "4c", 0.2404, 0.25, 0.4999], ["Te", "4c", 0.3071, 0.25, 0.7566], ["Te", "4c", 0.4742, 0.25, 0.1225]], "relaxed_in": "r²SCAN+rVV10", "starting_structure": "a calculated one from the Alexandria database"}, "values": {"has_imaginary_modes": null, "highest_frequency_cm-1": 203, "optical_frequencies_at_gamma_cm-1": [4, 20, 28, 32, 39, 40, 43, 43, 45, 45, 47, 48, 50, 52, 54, 57, 62, 62, 62, 63, 63, 65, 65, 66, 66, 66, 67, 71, 74, 75, 75, 78, 80, 89, 90, 91, 91, 92, 95, 95, 98, 100, 102, 103, 106, 109, 109, 114, 114, 116, 117, 117, 117, 122, 125, 125, 127, 128, 132, 133, 135, 137, 138, 156, 158, 168, 170, 172, 175, 175, 181, 182, 183, 188, 189, 193, 193, 200, 201, 201, 202], "highest_longitudinal_frequency_at_gamma_cm-1": 203, "frequencies_at_zone_boundary_cm-1": {"q = (0, 0, 1/2)": [4, 4, 16, 16, 26, 26, 29, 29, 43, 43, 44, 44, 45, 45, 50, 50, 55, 55, 60, 60, 62, 62, 63, 63, 64, 64, 66, 66, 67, 67, 72, 72, 75, 75, 79, 79, 89, 89, 90, 90, 92, 92, 98, 98, 101, 101, 106, 106, 109, 109, 115, 115, 116, 116, 117, 117, 124, 124, 126, 126, 130, 130, 135, 135, 138, 138, 159, 159, 169, 169, 174, 174, 179, 179, 183, 183, 191, 191, 192, 192, 201, 201, 202, 202], "q = (1/2, 0, 0)": [18, 18, 24, 24, 27, 27, 29, 29, 33, 33, 41, 41, 48, 48, 53, 53, 56, 56, 57, 57, 60, 60, 62, 62, 62, 62, 72, 72, 73, 73, 78, 78, 82, 82, 84, 84, 89, 89, 90, 90, 101, 101, 101, 101, 101, 101, 110, 110, 110, 110, 111, 111, 117, 117, 118, 118, 124, 124, 126, 126, 131, 131, 134, 134, 144, 144, 157, 157, 170, 170, 176, 176, 178, 178, 179, 179, 189, 189, 194, 194, 200, 200, 202, 202], "q = (1/2, 0, 1/2)": [21, 21, 22, 22, 24, 24, 29, 29, 38, 38, 42, 42, 48, 48, 52, 52, 53, 53, 58, 58, 60, 60, 62, 62, 62, 62, 72, 72, 73, 73, 77, 77, 81, 81, 84, 84, 89, 89, 90, 90, 101, 101, 101, 101, 101, 101, 110, 110, 111, 111, 112, 112, 116, 116, 118, 118, 125, 125, 126, 126, 131, 131, 134, 134, 146, 146, 149, 149, 172, 172, 174, 174, 179, 179, 179, 179, 191, 191, 192, 192, 200, 200, 202, 202], "q = (0, 1/2, 0)": [40, 40, 43, 43, 51, 51, 51, 51, 54, 54, 54, 54, 58, 58, 60, 60, 62, 62, 64, 64, 74, 74, 75, 75, 81, 81, 82, 82, 84, 84, 86, 86, 88, 88, 89, 89, 93, 93, 93, 93, 97, 97, 99, 99, 109, 109, 109, 109, 113, 113, 113, 113, 117, 117, 118, 118, 119, 119, 122, 122, 124, 124, 127, 127, 133, 133, 134, 134, 159, 159, 165, 165, 173, 173, 173, 173, 179, 179, 183, 183, 193, 193, 196, 196], "q = (1/2, 1/2, 0)": [42, 42, 42, 42, 50, 50, 50, 50, 53, 53, 53, 53, 58, 58, 58, 58, 66, 66, 66, 66, 73, 73, 73, 73, 75, 75, 75, 75, 84, 84, 84, 84, 86, 86, 86, 86, 93, 93, 93, 93, 99, 99, 99, 99, 109, 109, 109, 109, 110, 110, 110, 110, 118, 118, 118, 118, 118, 118, 118, 118, 130, 130, 130, 130, 142, 142, 142, 142, 158, 158, 158, 158, 173, 173, 173, 173, 180, 180, 180, 180, 195, 195, 195, 195], "q = (1/2, 1/2, 1/2)": [43, 43, 43, 43, 50, 50, 50, 50, 53, 53, 53, 53, 58, 58, 58, 58, 66, 66, 66, 66, 73, 73, 73, 73, 75, 75, 75, 75, 83, 83, 83, 83, 86, 86, 86, 86, 93, 93, 93, 93, 99, 99, 99, 99, 109, 109, 109, 109, 110, 110, 110, 110, 118, 118, 118, 118, 118, 118, 118, 118, 130, 130, 130, 130, 142, 142, 142, 142, 158, 158, 158, 158, 174, 174, 174, 174, 181, 181, 181, 181, 195, 195, 195, 195], "q = (0, 1/2, 1/2)": [43, 43, 43, 43, 51, 51, 51, 51, 52, 52, 55, 55, 58, 58, 60, 60, 63, 63, 64, 64, 73, 73, 75, 75, 80, 80, 83, 83, 83, 83, 87, 87, 89, 89, 89, 89, 92, 92, 93, 93, 98, 98, 98, 98, 107, 107, 110, 110, 113, 113, 114, 114, 117, 117, 117, 117, 120, 120, 122, 122, 124, 124, 126, 126, 133, 133, 134, 134, 160, 160, 162, 162, 171, 171, 175, 175, 181, 181, 183, 183, 194, 194, 196, 196]}, "dispersion_cm-1": {"(ζ, 0, 0)": {"ζ = 0": [0, 0, 0, 4, 20, 32, 32, 39, 40, 43, 43, 45, 45, 47, 48, 50, 52, 54, 57, 62, 62, 62, 63, 63, 65, 65, 66, 66, 66, 68, 74, 75, 75, 78, 80, 86, 89, 91, 91, 92, 95, 95, 98, 100, 102, 103, 106, 108, 109, 109, 114, 114, 116, 117, 117, 117, 125, 125, 127, 128, 132, 133, 135, 137, 138, 153, 156, 158, 168, 170, 172, 175, 175, 181, 182, 183, 188, 189, 193, 193, 200, 201, 201, 203], "ζ = 1/4*": [9, 14, 15, 16, 22, 27, 34, 36, 36, 37, 42, 43, 44, 51, 51, 52, 52, 55, 58, 60, 60, 61, 61, 63, 63, 64, 69, 70, 71, 71, 76, 76, 77, 79, 85, 86, 88, 90, 91, 92, 94, 98, 100, 101, 101, 104, 105, 108, 109, 111, 113, 114, 115, 116, 117, 118, 125, 125, 129, 130, 132, 132, 134, 134, 135, 154, 154, 159, 169, 170, 174, 175, 175, 180, 180, 182, 188, 189, 193, 194, 199, 201, 202, 202], "ζ = 1/2": [18, 18, 24, 24, 27, 27, 29, 29, 33, 33, 41, 41, 48, 48, 53, 53, 56, 56, 57, 57, 60, 60, 62, 62, 62, 62, 72, 72, 73, 73, 78, 78, 82, 82, 84, 84, 89, 89, 90, 90, 101, 101, 101, 101, 101, 101, 110, 110, 110, 110, 111, 111, 117, 117, 118, 118, 124, 124, 126, 126, 131, 131, 134, 134, 144, 144, 157, 157, 170, 170, 176, 176, 178, 178, 179, 179, 189, 189, 194, 194, 200, 200, 202, 202]}, "(0, ζ, 0)": {"ζ = 0": [0, 0, 0, 4, 20, 28, 32, 39, 40, 43, 43, 45, 45, 47, 48, 50, 52, 54, 57, 62, 62, 62, 63, 63, 65, 65, 66, 66, 67, 71, 74, 75, 75, 78, 80, 86, 89, 90, 91, 92, 95, 95, 98, 100, 102, 103, 106, 109, 109, 114, 114, 116, 117, 117, 117, 122, 125, 125, 127, 128, 132, 133, 134, 137, 138, 156, 158, 158, 168, 170, 172, 175, 175, 181, 182, 183, 188, 189, 193, 193, 200, 201, 201, 202], "ζ = 1/4*": [31, 32, 35, 42, 42, 42, 42, 45, 48, 53, 54, 54, 54, 56, 57, 59, 60, 63, 67, 69, 70, 70, 72, 73, 73, 74, 75, 76, 82, 82, 87, 88, 90, 90, 91, 92, 94, 94, 94, 94, 97, 97, 98, 99, 101, 101, 105, 106, 116, 117, 117, 118, 122, 123, 123, 125, 126, 128, 128, 131, 132, 134, 135, 138, 142, 147, 148, 153, 155, 156, 161, 163, 173, 174, 175, 175, 177, 178, 181, 182, 192, 193, 193, 195], "ζ = 1/2": [40, 40, 43, 43, 51, 51, 51, 51, 54, 54, 54, 54, 58, 58, 60, 60, 62, 62, 64, 64, 74, 74, 75, 75, 81, 81, 82, 82, 84, 84, 86, 86, 88, 88, 89, 89, 93, 93, 93, 93, 97, 97, 99, 99, 109, 109, 109, 109, 113, 113, 113, 113, 117, 117, 118, 118, 119, 119, 122, 122, 124, 124, 127, 127, 133, 133, 134, 134, 159, 159, 165, 165, 173, 173, 173, 173, 179, 179, 183, 183, 193, 193, 196, 196]}, "(0, 0, ζ)": {"ζ = 0": [0, 0, 0, 4, 20, 28, 32, 39, 40, 43, 43, 45, 45, 47, 48, 50, 52, 54, 57, 62, 62, 62, 63, 63, 65, 65, 66, 66, 66, 67, 71, 75, 75, 75, 78, 80, 89, 90, 91, 91, 92, 95, 95, 98, 100, 102, 103, 106, 109, 109, 114, 114, 116, 117, 117, 117, 122, 125, 125, 127, 128, 132, 133, 135, 137, 138, 156, 159, 170, 172, 173, 175, 175, 181, 183, 184, 188, 189, 193, 193, 201, 201, 201, 202], "ζ = 1/4*": [2, 4, 9, 14, 19, 28, 30, 36, 41, 43, 43, 45, 45, 46, 49, 50, 54, 55, 57, 62, 62, 63, 63, 63, 64, 66, 66, 66, 66, 67, 71, 74, 75, 75, 78, 80, 89, 90, 90, 91, 92, 93, 97, 98, 100, 102, 105, 106, 109, 109, 114, 114, 116, 117, 117, 117, 122, 125, 126, 127, 129, 131, 134, 135, 137, 138, 157, 159, 169, 170, 173, 175, 177, 180, 183, 183, 189, 190, 192, 193, 201, 201, 202, 202], "ζ = 1/2": [4, 4, 16, 16, 26, 26, 29, 29, 43, 43, 44, 44, 45, 45, 50, 50, 55, 55, 60, 60, 62, 62, 63, 63, 64, 64, 66, 66, 67, 67, 72, 72, 75, 75, 79, 79, 89, 89, 90, 90, 92, 92, 98, 98, 101, 101, 106, 106, 109, 109, 115, 115, 116, 116, 117, 117, 124, 124, 126, 126, 130, 130, 135, 135, 138, 138, 159, 159, 169, 169, 174, 174, 179, 179, 183, 183, 191, 191, 192, 192, 201, 201, 202, 202]}}, "density_of_states": {"bin_width_cm-1": 20, "percent_of_modes": [1, 4, 15, 14, 17, 14, 12, 5, 9, 8, 1]}, "mean_frequency_cm-1": 105, "mean_frequency_by_element_cm-1": {"Ge": 111, "As": 125, "Te": 94}, "debye_temperature_of_the_mean_frequency_K": 201, "widest_gap_cm-1": 0, "zero_point_energy_meV_per_atom": 19.5, "vibrational_free_energy_meV_per_atom": {"50 K": 18, "100 K": 11, "200 K": -19, "298 K": -60, "600 K": -231, "1000 K": -518}, "vibrational_entropy_J_per_K_mol_atoms": {"50 K": 8.3, "100 K": 20.1, "200 K": 35.5, "298 K": 45.1, "600 K": 62.3, "1000 K": 75.0}, "isochoric_heat_capacity_J_per_K_mol_atoms": {"50 K": 13.0, "100 K": 20.3, "200 K": 23.6, "298 K": 24.3, "600 K": 24.8, "1000 K": 24.9}, "isochoric_specific_heat_at_298_K_J_per_g_K": 0.232, "mean_on_site_force_constant_N_per_m": {"Ge": 62, "As": 81, "Te": 78}, "rms_displacement_along_one_axis_at_298_K_Å": null, "rms_displacement_along_one_axis_at_0_K_Å": null, "rms_displacement_by_axis_at_298_K_Å": null}, "ground_state": {"method": "r²SCAN+rVV10", "program": "dft", "energy_above_hull_meV_per_atom": 29, "magnetic_order": "none"}, "notes_on_the_results": {"notes": ["Those differ slightly, which adds to the error of any difference between the runs, and can by itself fail a check.", "The mode of 4 cm⁻¹ at q = (0, 0, 1/2) is within the calculation's noise of zero, and so might be imaginary.", "The zone's boundary is listed only where a wave doubles the cell. The softest mode there has 70% of its kinetic energy on Te, 20% on As and 11% on Ge, and moves the atoms mostly along b.", "The spectrum has no gap wider than 6 cm⁻¹.", "A mode at Γ or on the zone's boundary is too soft, beside the calculation's noise, to be sure of its frequency or that it's real, so the displacements are unsettled and may be far off, and the sums at 50 to 200 K are less sure than the rest.", "The remaining notes are on the crystal's structure and ground state.", "Another structure of this formula, one from the Materials Project in space group R-3m, whose strongest bonds, judged by their lengths, form layers, lies 6 meV per atom below the crystal."]}, "run_times": {"this_property": ["r²SCAN+rVV10 single point, 115 runs: from 30 s (28 atoms, 64 k-points) to 5.8 min (56 atoms, 32 k-points) on 16 vCPUs, summing to 4.9 h.", "r²SCAN DFPT permittivity and Born charges with their ground state (28 atoms, 48 k-points, 400-point k-mesh for the field's response in a reduced basis): 60 min on 32 vCPUs (Intel Xeon).", "r²SCAN DFPT permittivity and Born charges with their ground state (28 atoms, 180 k-points, further k-points of its own for the field's response): 43 min on 16 vCPUs (Intel Xeon).", "phonopy, phonon spectrum and thermal properties from given force constants (28 atoms): 3 s on 4 vCPUs (AMD EPYC).", "phonopy, phonon density of states from given force constants (28 atoms): 2 s on 4 vCPUs (AMD EPYC).", "phonopy, phonon dispersion from given force constants (28 atoms): 1 s on 4 vCPUs (AMD EPYC).", "Together these used 122 vCPU-hours."]}}